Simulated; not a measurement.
{"formula": "CuHg2TeO6", "space_group": "C2/m", "property": "refractive index and optical absorption", "method": {"name": "r²SCAN by independent particles, moved to HSE06's gap, without excitons, local fields, phonons or spin–orbit coupling", "program": "dft", "known_error": "We have no test on magnets, and in our tests on 54 other crystals with direct gaps over 1.2 eV, it missed the refractive index measured below the gap by 3% on average."}, "notes": ["The onsets share the error of HSE06's gap. In our tests on nine magnetic oxides of copper, HSE06's gap was always wider than the measured one, by 1.4 eV on average.", "The remaining notes are on the crystal's structure and ground state.", "r²SCAN binds monovalent Cu in oxides too weakly against divalent Cu and the metal, by about 0.1 eV for each Cu atom in our test against measurement. So it makes Cu₂O unstable against CuO and Cu, though the real one is stable.", "r²SCAN can choose the wrong magnetic order, or give one to a crystal that really has none."], "caution": "Some of these results are doubtful; see the notes after them.", "values": {"refractive_index_at_long_wavelengths": 2.31, "electronic_permittivity": 5.34, "refractive_index_at_589_nm": 2.5, "refractive_index_at_589_nm_by_polarisation": {"at 4° from a": 2.27, "along b": 2.6, "nearly perpendicular to the ab plane": 2.62}, "birefringence_at_long_wavelengths": 0.25, "birefringence_at_589_nm": 0.349, "abbe_number": null, "onset_of_direct_absorption_at_1_per_μm_eV": 2.46, "onset_above_band_gap_eV": 0.93, "onset_of_direct_absorption_at_10_per_μm_eV": 2.63, "direct_absorption_at_589_nm_per_μm": 0.3, "efficiency_of_an_ideal_solar_cell_0.5_μm_thick_by_direct_absorption_percent": 11.6}, "structure": {"cell": {"a": 10.298, "b": 5.385, "c": 5.14, "beta": 119.03}, "sites": [["Cu", "2a", 0, 0, 0], ["Hg", "4i", 0.2377, 0, 0.7155], ["Te", "2d", 0, 0.5, 0.5], ["O", "4i", 0.3008, 0, 0.1794], ["O", "8j", 0.0682, 0.2467, 0.3186]], "relaxed_in": "r²SCAN", "starting_structure": "a calculated one from the Alexandria database"}, "ground_state": {"method": "r²SCAN", "program": "dft", "energy_above_hull_meV_per_atom": 47, "magnetic_order": "antiferromagnetic"}, "notes_on_the_results": {"notes": ["Every transition is moved up by 1.08 eV, which makes the least direct gap 1.53 eV, as in HSE06. That is also its band gap.", "The transition across r²SCAN's least direct gap is forbidden or nearly so: its Kane energy 2|p|²/m is under 0.01 eV. The first transition at that point whose mean Kane energy is 1 eV or more lies 1.36 eV higher.", "Direct absorption that is under 1 per μm, but can still matter in a thick piece, begins at the least direct gap of 1.53 eV.", "Some polarisation reaches 1 per μm at 2.38 eV, and at 2.67 eV all of them do, a spread of 0.29 eV. The first polarisation lies at 32° from b and the last at 5° from a, 90° apart.", "Up to 9 eV, the mean ε₂, smoothed by 0.1 eV, has peaks of 1.7 at 2.7 eV, 4.3 at 4.0 eV and 3.4 at 5.1 eV.", "Light of 589 nm lies above the direct gap, so the index there is the real part of a complex one, which we haven't tested and which can change fast with the wavelength. The mean index rises by 0.3442 from 656 to 486 nm, for an Abbe number of 4.4, which doesn't count, since the crystal absorbs at or near those wavelengths.", "Sunlight (AM1.5G) offers 27.9 mA/cm² above the band gap of 1.53 eV, of which a film 500 nm thick on a mirror, with no reflection at its front, absorbs 10.4. With only the radiative loss of a perfect absorber with that gap, a film's efficiency would be 11.6%. That is as uncertain as the absorption near the edge.", "The shift exceeds the gap that it corrects, so the strength of the absorption near the edge is uncertain. Where that absorption is strong, the index is uncertain too, even at long wavelengths. In a magnet one shift for all transitions is crude, and those within an ion's own shell, which colour many such crystals, are missing. If p, d or f levels of Hg and Te form a band edge, spin–orbit coupling mixes them, which can brighten a weak or forbidden transition, though not one that parity forbids, and can shrink the spread between polarisations.", "The remaining notes are on the crystal's structure and ground state.", "Without a U, the gap in r²SCAN of a compound with moments on an open d shell can be several times too narrow."]}, "run_times": {"this_property": ["HSE06 single point with band energies (20 atoms, 32 k-points, bands at 4 k-points, spin-polarised): 30 s on 16 vCPUs (AMD EPYC).", "r²SCAN single point with independent-particle optics (20 atoms, 160 k-points, 40-point k-mesh for the optics, 167 bands, k·p interpolation between the k-points, spin-polarised): 72 s on 16 vCPUs (Intel Xeon).", "r²SCAN single point with independent-particle optics (20 atoms, 160 k-points, 1 k-point for the optics, 24 empty bands, spin-polarised): 99 s on 16 vCPUs (Intel Xeon).", "Together these used 54 vCPU-minutes."]}}